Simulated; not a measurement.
{"title": "Electromigration barriers: the Si vacancy on TiSi2(021)", "crystal": {"formula": "TiSi2", "structure": "C49", "space group": "Cmcm (63)", "r²SCAN conventional cell's edges in Å, and its angles": [3.527, 13.514, 3.565, 90.0, 90.0, 90.0]}, "face": "An ideal cut, bare and relaxed, with no search for a reconstruction or segregation. It has Si outermost. Of this plane's 6 ideal cuts it's the lowest in r²SCAN, at the exact composition. Of the 5 densest lattice planes that were compared, this has the lowest r²SCAN surface energy, as the mean of a cut's two sides. Those cuts are all between whole layers. A face with only part of its top layer wasn't among them, and can be lower.", "method": "Plane-wave PAW DFT, in a periodic slab of 90 atoms, 8.6 Å thick, with its lowest layers held, about 15 Å of vacuum and a dipole correction, at the perfect crystal's lattice at 0 K, with no spin–orbit coupling or zero-point energy. The learned potential PET-MAD proposed the starting structures, and gives none of the values. Structures and vibrations are r²SCAN's, without spin, with 0.25 eV of Gaussian smearing and k-points about 0.21 Å⁻¹ apart. Energies are single points on an interpolated mesh that is twice as fine, extrapolated from 0.15 eV of smearing to none, each with a search for lower electronic and magnetic states at 0.41 Å⁻¹. PBEsol and RPBE take those structures, scaled to their own volumes of the crystal. The smooth cutoff's middle is 360 eV in r²SCAN and 360 eV in the others. The vibrations of form 2 and the saddle of hop 3 were run separately, in 13 minutes on an H100, and aren't among its listed runs.", "lab_check": "This method missed its lab check. The main method differed from 11 measured barriers of a metal's own adatom, on faces of Al, Cu, Ir, Rh and W, by 22% on average (9 too high), and gave no value for 1 more. Our limit for passing is 20%. Vacancies, formation energies and compounds' faces are unchecked.", "our_tests": "In r²SCAN, on pure metals, larger slabs moved 47 defects' easiest barriers on average by 5% of their mean size (0.29 eV at most, and 8 by over 10%), their formation energies by 10% (0.22 eV, and 22), and 39 activation energies by 4% (0.28 eV, and 7). Denser k-points moved barriers and activation energies by under 1% on average, and δD's prefactor by up to twofold. Compounds' faces weren't tested so. A search can miss a lower form or route. ", "about": "As this defect travels it carries 1 Si atom the other way. A migration barrier is the highest saddle of the lowest route found on which the defect advances without end, over the lowest form that has the same atoms, which needn't lie on that route. How much it carries depends on its number too, so the activation energy adds its formation energy, with atoms taken from or given to the bulk. That is an effective energy at 300 °C, with the chemical potentials that the bulk's single defects set at the exact composition. δD is its number per area in equilibrium, with its vibrations' entropy, times its diffusion coefficient and an atom's volume, on a terrace with no steps or thermal expansion. Neither δD nor the activation energy is given where it forms for under 0.15 eV in this slab, since a face with so cheap a defect wouldn't stay as it was cut. Rates are from classical harmonic transition-state theory, with the forms in equilibrium with each other, and are poor for barriers under about 0.15 eV. All methods use r²SCAN's vibrations of all the free atoms, in which any mode under 1.0 THz counts as that, but for a saddle's unstable one. Diffusion is that of a walk on the listed hops. A hop with no prefactor of its own takes that of r²SCAN's limiting one, and a form with no vibrations of its own takes the entropy of r²SCAN's lowest. The walk's count of parallel paths can be threefold off. The temperatures stand for a working chip, an accelerated test and the hottest step in making its wiring, at zero pressure. The current's force isn't calculated here. Lengths are in Å, volumes in Å³, charges in e and moments in μB. Bader charges are rough, and are left out where the program found their basins unstable.", "search": {"about": "The potential tried hops of near atoms of either element into an empty site, and of two in a chain where one alone fell back. The defect had to stay within about 5 Å across, with at most three further misplaced atoms or empty sites, and no deeper than 1.6 Å. It sought no saddle over 7 eV. r²SCAN screened the likely hops by single points, and refined the lowest routes by climbing-image elastic bands.", "on the potential": {"forms": 18, "elastic bands": 76}, "in r²SCAN": {"single points": 21, "relaxations": 3, "elastic bands": 4}}, "effective formation energy of its lowest form, eV": {"RPBE": 0.3}, "supercell": [[8.8173, 7.6398, 0.0], [-8.8173, 7.6398, 0.0], [0.0, 0.0, 24.0]], "top layers of the clean face, in r²SCAN": {"Si": {"mean Bader charge": -0.54}, "Ti": {"mean Bader charge": 1.31}}, "forms, with energies over each method's lowest": [{"form": 1, "energy, eV": {"r²SCAN": 0.0, "PBEsol": 0.0, "RPBE": 0.0}, "in r²SCAN": {"parts": [{"part": "Si vacancy", "site's depth under the top": 0.0, "neighbours": {"Si": "1 at 2.03", "Ti": "2 at 2.70, 2 at 2.77"}, "neighbours in the perfect cell": {"Si": "1 at 2.31", "Ti": "2 at 2.62, 2 at 2.69"}, "neighbours' mean Bader charges": {"Si": -1.1, "Ti": 1.31}}], "structure": {"elements, in order": "Si25Ti10Si34Ti20", "positions": [[-3.5269, 10.686, 6.5], [-3.5269, 7.5597, 6.866], [5.2904, 6.7349, 8.4463], [-3.5269, 11.2484, 8.8123], [-3.5269, 9.0223, 9.6532], [0.0, 10.686, 6.5], [0.0, 7.5597, 6.866], [0.0, 14.3747, 8.4463], [0.0, 11.2484, 8.8123], [0.0, 9.0223, 9.6532], [1.7635, 3.0462, 6.5], [-7.0539, 7.5597, 6.866], [1.7635, 6.7349, 8.4463], [1.7635, 3.6086, 8.8123], [-7.0539, 9.0223, 9.6532], [3.5269, 10.686, 6.5], [3.5269, 7.5597, 6.866], [-5.2904, 6.7349, 8.4463], [3.5269, 11.2484, 8.8123], [3.5269, 9.0223, 9.6532], [-1.7635, 3.0462, 6.5], [7.0539, 7.5597, 6.866], [-1.7635, 6.7349, 8.4463], [-1.7635, 3.6086, 8.8123], [7.0539, 9.0223, 9.6532], [-1.7635, 12.6163, 7.5185], [-1.7635, 9.3181, 7.7938], [1.7635, 12.6163, 7.5185], [1.7635, 9.3181, 7.7938], [3.5269, 4.9765, 7.5185], [-5.2904, 9.3181, 7.7938], [-3.5269, 4.9765, 7.5185], [5.2904, 9.3181, 7.7938], [0.0, 4.9765, 7.5185], [0.0, 1.6783, 7.7938], [-1.7648, 13.5291, 10.0347], [5.2904, 5.0776, 11.6265], [-3.527, 9.6113, 12.0053], [7.0491, 7.4375, 12.8265], [-1.7623, 11.8611, 13.267], [-3.527, 11.0952, 14.7649], [1.7681, 13.5412, 10.0342], [0.0, 12.7259, 11.6186], [0.0225, 9.6546, 11.9848], [-7.0602, 7.443, 12.8143], [1.7576, 11.8355, 13.2697], [-0.0096, 11.1573, 14.7917], [-0.0537, 7.6849, 15.117], [3.5283, 5.8893, 10.0347], [1.7634, 5.0864, 11.6187], [1.741, 2.0151, 11.9848], [3.5318, 7.4373, 12.8266], [3.5257, 4.2216, 13.2671], [1.7728, 3.5177, 14.7917], [-7.0, 7.6846, 15.1167], [-3.5269, 5.9029, 10.0483], [-5.2902, 5.0878, 11.615], [3.5311, 9.6525, 11.9977], [-3.5269, 7.5163, 13.0948], [-3.5268, 4.2307, 13.2632], [3.5448, 11.15, 14.7896], [3.5253, 7.6765, 15.1205], [-0.0046, 5.9016, 10.0341], [-1.7635, 5.0879, 11.6149], [-1.7676, 2.0129, 11.9976], [0.0068, 7.4425, 12.8146], [0.0059, 4.196, 13.2696], [-1.7808, 3.5104, 14.79], [7.0559, 7.6764, 15.1205], [-1.7633, 10.9572, 10.6729], [-5.2715, 7.671, 11.0078], [-1.7157, 9.298, 13.8139], [5.2905, 6.0238, 14.095], [1.7688, 10.964, 10.6561], [-1.7822, 7.6711, 11.008], [1.7676, 9.243, 13.8352], [0.0119, 13.6788, 14.0884], [3.5268, 3.3174, 10.6729], [-0.0024, 0.0288, 10.9811], [-5.3381, 9.2986, 13.814], [1.7516, 6.039, 14.0888], [-3.5269, 3.3206, 10.6566], [1.7659, 7.6686, 10.9811], [5.2906, 9.2524, 13.8367], [-5.3571, 5.9959, 14.0411], [-0.0052, 3.3244, 10.6562], [5.2904, 7.6658, 10.9799], [-0.0041, 1.6033, 13.8351], [-1.6967, 5.9963, 14.0412]]}}}, {"form": 2, "energy, eV": {"r²SCAN": 0.18, "PBEsol": 0.3, "RPBE": 0.21}, "in r²SCAN": {"parts": [{"part": "Si vacancy", "site's depth under the top": 0.0}], "other atoms far off any site, with that distance": [["Si", 1.77]], "its vibrations' entropy over form 1's, in k": 0.9, "its share of these defects at 300 °C": 0.11}}, {"form": 3, "energy, eV": {"r²SCAN": 0.25, "PBEsol": 0.17, "RPBE": 0.22}, "in r²SCAN": {"parts": [{"part": "Si vacancy", "site's depth under the top": 0.3}]}}], "hops, with energies likewise": [{"hop": 1, "from form": 2, "to form": 1, "moves": ["Si goes 1.75 Å, from off the sites to Si's site"], "saddle, eV": {"r²SCAN": 0.28, "PBEsol": 0.32, "RPBE": 0.27}}, {"hop": 2, "from form": 3, "to form": 3, "moves": ["Si goes 3.43 Å, from Si's site to Si's site"], "saddle, eV": {"r²SCAN": 1.22, "PBEsol": 1.28, "RPBE": 1.15}, "r²SCAN Vineyard prefactor from form 1, THz": 77.0}, {"hop": 3, "from form": 3, "to form": 2, "moves": ["Si goes 3.57 Å, from Si's site to off the sites"], "saddle, eV": {"r²SCAN": 1.44, "PBEsol": 1.43, "RPBE": 1.3}, "r²SCAN Vineyard prefactor from form 1, THz": 9.1}, {"hop": 4, "from form": 1, "to form": 3, "moves": ["Si goes 3.34 Å, from Si's site to Si's site"], "saddle, eV": {"r²SCAN": 1.45, "PBEsol": 1.43, "RPBE": 1.3}, "r²SCAN Vineyard prefactor from form 1, THz": 6.7}], "directions": {"along [100]": {"the hops in one period of r²SCAN's route, each in some orientation and sense": [2], "limiting hop": {"r²SCAN": 2, "PBEsol": 2, "RPBE": 2}, "migration barrier, eV": {"r²SCAN": 1.22, "PBEsol": 1.28, "RPBE": 1.15, "spread": "0.13 eV, or 10% of their mean size"}, "form 1 isn't on this route, whose barrier from its own lowest form is, in eV": {"r²SCAN": 0.97, "PBEsol": 1.11, "RPBE": 0.93}, "activation energy, with its formation, eV": {"r²SCAN": 1.57, "PBEsol": 1.68, "RPBE": 1.45, "spread": "0.23 eV, or 15% of their mean size"}, "rates": {"r²SCAN unstable mode, i THz": 3.7, "r²SCAN Vineyard prefactor from form 1, in the fixed cell, THz": 77.0, "log10 of the passages over one such saddle each way, per second, over the number of defects in the lowest form": {"100 °C": {"r²SCAN": -2.6, "PBEsol": -3.3, "RPBE": -1.6, "spread": 1.7}, "300 °C": {"r²SCAN": 3.1, "PBEsol": 2.7, "RPBE": 3.8, "spread": 1.1}, "400 °C": {"r²SCAN": 4.7, "PBEsol": 4.3, "RPBE": 5.3, "spread": 1.0}}}, "log10 of the defect's own diffusion coefficient at 300 °C, in cm²/s": {"r²SCAN": -11.8, "PBEsol": -12.2, "RPBE": -11.2}, "log10 of δD, in cm³/s": {"100 °C": {"r²SCAN": -30.8, "PBEsol": -32.4, "RPBE": -29.2, "spread": 3.2}, "300 °C": {"r²SCAN": -23.4, "PBEsol": -24.4, "RPBE": -22.4, "spread": 2.0}, "400 °C": {"r²SCAN": -21.3, "PBEsol": -22.3, "RPBE": -20.5, "spread": 1.8}}, "limiting saddle, in r²SCAN": {"moving atoms": [{"element": "Si", "off the straight line": 0.61, "neighbours": {"Si": "1 at 2.23", "Ti": "1 at 2.65, 2 at 2.91"}, "Bader charge": -0.26}], "structure": {"elements, in order": "Si25Ti10Si34Ti20", "positions": [[-3.5269, 10.686, 6.5], [-3.5269, 7.5597, 6.866], [5.2904, 6.7349, 8.4463], [-3.5269, 11.2484, 8.8123], [-3.5269, 9.0223, 9.6532], [0.0, 10.686, 6.5], [0.0, 7.5597, 6.866], [0.0, 14.3747, 8.4463], [0.0, 11.2484, 8.8123], [0.0, 9.0223, 9.6532], [1.7635, 3.0462, 6.5], [-7.0539, 7.5597, 6.866], [1.7635, 6.7349, 8.4463], [1.7635, 3.6086, 8.8123], [-7.0539, 9.0223, 9.6532], [3.5269, 10.686, 6.5], [3.5269, 7.5597, 6.866], [-5.2904, 6.7349, 8.4463], [3.5269, 11.2484, 8.8123], [3.5269, 9.0223, 9.6532], [-1.7635, 3.0462, 6.5], [7.0539, 7.5597, 6.866], [-1.7635, 6.7349, 8.4463], [-1.7635, 3.6086, 8.8123], [7.0539, 9.0223, 9.6532], [-1.7635, 12.6163, 7.5185], [-1.7635, 9.3181, 7.7938], [1.7635, 12.6163, 7.5185], [1.7635, 9.3181, 7.7938], [3.5269, 4.9765, 7.5185], [-5.2904, 9.3181, 7.7938], [-3.5269, 4.9765, 7.5185], [5.2904, 9.3181, 7.7938], [0.0, 4.9765, 7.5185], [0.0, 1.6783, 7.7938], [-1.7635, 13.5293, 10.0234], [5.2786, 5.0759, 11.631], [-3.5431, 9.6276, 12.0156], [7.0538, 7.4133, 12.8176], [-1.7635, 11.8326, 13.0287], [-3.5354, 7.7524, 15.1424], [1.7741, 13.5325, 10.0219], [0.0118, 12.7158, 11.631], [0.0162, 9.6275, 12.0156], [-7.104, 7.3806, 12.8245], [1.7364, 11.83, 13.2506], [-1.7634, 11.5289, 15.2374], [0.0084, 7.7524, 15.1424], [3.5163, 5.8926, 10.0219], [1.7896, 5.0683, 11.6526], [1.7483, 1.977, 11.9872], [3.577, 7.3806, 12.8246], [3.5539, 4.1902, 13.2506], [1.8019, 3.4919, 14.791], [-7.1082, 7.6368, 15.1233], [-3.5288, 5.8933, 10.0459], [-5.3166, 5.0683, 11.6526], [3.5421, 9.6168, 11.9871], [-3.5431, 7.4132, 12.8458], [-3.5355, 4.216, 13.2899], [3.4883, 11.1318, 14.7911], [3.5812, 7.6367, 15.1233], [0.0019, 5.8932, 10.0459], [-1.7635, 5.0837, 11.6414], [-1.7635, 2.003, 11.9872], [0.0162, 7.4131, 12.8458], [0.0085, 4.216, 13.2898], [-1.7634, 3.5149, 14.8067], [7.0538, 7.7434, 15.115], [-1.7635, 10.9406, 10.642], [-5.2964, 7.6661, 10.9968], [-1.7635, 9.2661, 13.8626], [5.3676, 5.9858, 14.1211], [1.7674, 10.9582, 10.6598], [-1.7635, 7.6713, 11.0028], [1.8462, 9.1999, 13.8331], [-0.0772, 13.6257, 14.1211], [3.523, 3.3184, 10.6598], [-0.0028, 0.0189, 10.9696], [-5.3731, 9.2, 13.8331], [1.7782, 6.0291, 14.1209], [-3.528, 3.3281, 10.6717], [1.7695, 7.6661, 10.9968], [5.2997, 9.2533, 13.812], [-5.3052, 6.0292, 14.1209], [0.0011, 3.3281, 10.6717], [5.2932, 7.6588, 10.9696], [-0.0093, 1.6135, 13.8119], [-1.7635, 6.0457, 14.1103]]}}}, "across [100]": {"the hops in one period of r²SCAN's route, each in some orientation and sense": [4, 3, 1], "limiting hop": {"r²SCAN": 4, "PBEsol": 4, "RPBE": 4}, "migration barrier, eV": {"r²SCAN": 1.45, "PBEsol": 1.43, "RPBE": 1.3, "spread": "0.14 eV, or 10% of their mean size"}, "activation energy, with its formation, eV": {"r²SCAN": 1.79, "PBEsol": 1.84, "RPBE": 1.6, "spread": "0.23 eV, or 13% of their mean size"}, "rates": {"r²SCAN unstable mode, i THz": 2.7, "r²SCAN Vineyard prefactor from form 1, in the fixed cell, THz": 6.7, "log10 of the passages over one such saddle each way, per second, over the number of defects in the lowest form": {"100 °C": {"r²SCAN": -6.7, "PBEsol": -6.5, "RPBE": -4.8, "spread": 1.9}, "300 °C": {"r²SCAN": 0.1, "PBEsol": 0.2, "RPBE": 1.4, "spread": 1.3}, "400 °C": {"r²SCAN": 2.0, "PBEsol": 2.1, "RPBE": 3.1, "spread": 1.1}}}, "log10 of the defect's own diffusion coefficient at 300 °C, in cm²/s": {"r²SCAN": -14.3, "PBEsol": -14.1, "RPBE": -13.0}, "log10 of δD, in cm³/s": {"100 °C": {"r²SCAN": -34.3, "PBEsol": -35.0, "RPBE": -31.8, "spread": 3.2}, "300 °C": {"r²SCAN": -25.9, "PBEsol": -26.3, "RPBE": -24.2, "spread": 2.1}, "400 °C": {"r²SCAN": -23.6, "PBEsol": -23.9, "RPBE": -22.1, "spread": 1.8}}, "limiting saddle, in r²SCAN": {"moving atoms": [{"element": "Si", "off the straight line": 0.15, "neighbours": {"Ti": "2 at 2.43", "Si": "1 at 2.56, 1 at 3.06"}, "Bader charge": -0.43}], "structure": {"elements, in order": "Si25Ti10Si34Ti20", "positions": [[-3.5269, 10.686, 6.5], [-3.5269, 7.5597, 6.866], [5.2904, 6.7349, 8.4463], [-3.5269, 11.2484, 8.8123], [-3.5269, 9.0223, 9.6532], [0.0, 10.686, 6.5], [0.0, 7.5597, 6.866], [0.0, 14.3747, 8.4463], [0.0, 11.2484, 8.8123], [0.0, 9.0223, 9.6532], [1.7635, 3.0462, 6.5], [-7.0539, 7.5597, 6.866], [1.7635, 6.7349, 8.4463], [1.7635, 3.6086, 8.8123], [-7.0539, 9.0223, 9.6532], [3.5269, 10.686, 6.5], [3.5269, 7.5597, 6.866], [-5.2904, 6.7349, 8.4463], [3.5269, 11.2484, 8.8123], [3.5269, 9.0223, 9.6532], [-1.7635, 3.0462, 6.5], [7.0539, 7.5597, 6.866], [-1.7635, 6.7349, 8.4463], [-1.7635, 3.6086, 8.8123], [7.0539, 9.0223, 9.6532], [-1.7635, 12.6163, 7.5185], [-1.7635, 9.3181, 7.7938], [1.7635, 12.6163, 7.5185], [1.7635, 9.3181, 7.7938], [3.5269, 4.9765, 7.5185], [-5.2904, 9.3181, 7.7938], [-3.5269, 4.9765, 7.5185], [5.2904, 9.3181, 7.7938], [0.0, 4.9765, 7.5185], [0.0, 1.6783, 7.7938], [-1.7686, 13.5154, 10.0319], [5.2905, 5.0538, 11.6492], [-3.527, 9.6179, 12.0635], [7.0511, 7.4414, 12.8153], [-1.7869, 11.8383, 13.2841], [-3.527, 9.3649, 15.1103], [1.7629, 13.546, 10.0423], [-0.0331, 12.7056, 11.6417], [0.0954, 9.6239, 11.9417], [-7.1197, 7.3898, 12.796], [1.7571, 11.8484, 13.2529], [0.0114, 11.1742, 14.7958], [0.052, 7.6404, 15.1052], [3.5321, 5.8756, 10.0319], [1.7965, 5.0658, 11.6416], [1.6681, 1.984, 11.9417], [3.5297, 7.4414, 12.8153], [3.5503, 4.1986, 13.2839], [1.7523, 3.5345, 14.7959], [-7.1059, 7.6404, 15.1053], [-3.5269, 5.9145, 10.0611], [-5.2834, 5.1027, 11.6305], [3.5381, 9.6596, 11.9908], [-3.5269, 7.5927, 13.2613], [-3.5269, 4.2448, 13.2928], [3.5188, 11.1626, 14.7948], [3.5404, 7.6947, 15.1153], [0.0006, 5.9062, 10.0422], [-1.7704, 5.1026, 11.6305], [-1.7746, 2.0197, 11.9908], [0.0659, 7.3899, 12.796], [0.0065, 4.2086, 13.253], [-1.7553, 3.5228, 14.7948], [7.0405, 7.6947, 15.1153], [-1.7683, 10.9363, 10.7016], [-5.269, 7.6917, 11.038], [-1.4862, 9.2619, 13.792], [5.2904, 6.0969, 14.0543], [1.7848, 10.9792, 10.651], [-1.7848, 7.6917, 11.038], [1.7942, 9.249, 13.8356], [-0.0329, 13.6593, 14.097], [3.5317, 3.2965, 10.7016], [-0.022, 0.0221, 10.9593], [-5.5677, 9.2619, 13.792], [1.7964, 6.0195, 14.097], [-3.5269, 3.33, 10.6616], [1.7855, 7.662, 10.9593], [5.2904, 9.2739, 13.8276], [-5.3732, 6.0127, 14.0615], [-0.0214, 3.3393, 10.651], [5.2904, 7.6503, 10.9794], [-0.0307, 1.6092, 13.8356], [-1.6806, 6.0126, 14.0615]]}}}}, "for reference, copper's vacancy on (111), calculated alike": {"migration barrier, eV": {"r²SCAN": 0.74, "PBEsol": 0.75, "RPBE": 0.63}, "activation energy, with its formation, eV": {"r²SCAN": 1.61, "PBEsol": 1.68, "RPBE": 1.35}}, "doubts": ["Some of these results are doubtful; see the notes after them."], "notes_on_the_results": {"doubts": ["We chose this cut among ideal ones. ", "In r²SCAN the Si adatom on (021) forms for under 0.15 eV, so in equilibrium this face wouldn't stay as it was cut."]}, "run_times": ["r²SCAN relaxation of the crystal, and its stresses in each functional, in the DFT code (6 atoms): 96 s on 16 vCPUs (AMD EPYC).", "r²SCAN relaxation of the clean face in the DFT code (18 atoms): 24 s on 16 vCPUs (AMD EPYC).", "r²SCAN relaxation, 4 runs (89 to 90 atoms): 33 to 81 s each on 16 vCPUs (AMD EPYC).", "r²SCAN single point, with a search for lower electronic states, in the DFT code, 8 runs (89 to 90 atoms): 16 to 36 s each on one H200.", "PBEsol single point, with a search for lower electronic states, in the DFT code, 7 runs (89 to 90 atoms): 10 to 17 s each on one H200.", "RPBE single point, with a search for lower electronic states, in the DFT code, 7 runs (89 to 90 atoms): 12 to 20 s each on one H200.", "r²SCAN vibrations in the DFT code, 4 runs (89 to 90 atoms): 45 to 175 s each on one H200.", "search for forms and paths on a learned potential (89 atoms): 693 s on 16 vCPUs (Intel Xeon).", "r²SCAN single points on proposed structures in the DFT code, 4 runs (89 atoms): 83 to 216 s each on 16 vCPUs (AMD EPYC).", "r²SCAN climbing-image elastic band in the DFT code, 3 runs (89 atoms): 22 to 28 s each on one H200.", "r²SCAN climbing-image elastic band in the DFT code (89 atoms): 18 s on one H100.", "PBEsol single point, with a search for lower electronic states, in the DFT code (89 atoms): 11 s on one H100.", "RPBE single point, with a search for lower electronic states, in the DFT code (89 atoms): 13 s on one H100."]}